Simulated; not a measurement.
{"material": "amorphous Hf₄₄Y₃₅Ti₂₁ oxide", "nominal_atomic_percent": {"Hf": 15.58, "O": 64.6, "Ti": 7.43, "Y": 12.39}, "how_its_cells_were_made": "The learned potential PET-MAD-S 1.6 cooled 6 melts of about 98 atoms (starting temperature 3900 to 4500 K) at 86 to 99 K/ps, with its pressure corrected to DFT's, to 45% of their starting temperature, and then to 300 K in a few ps. VASP, in r²SCAN+rVV10 without spin, then relaxed each glass's atoms and volume at 0 K. Springs kept the hot anions from pairing. So fast a quench leaves more disorder than a real glass has, and the composition may really crystallise or unmix.", "cell": "Number 6 of 6. One cell's values scatter about the glass's.", "atoms_in_the_cell": {"Hf": 15, "O": 64, "Ti": 8, "Y": 12}, "structure": {"method": "A learned potential's quench, last relaxed in r²SCAN+rVV10 by our DFT code.", "cubic_cell_side_angstrom": 10.722, "positions_angstrom": {"Hf": [[9.91, 2.27, 10.16], [0.51, 6.64, 7.11], [7.62, 2.39, 1.99], [10.15, 8.5, 4.61], [10.45, 1.43, 4.3], [4.42, 6.17, 1.42], [5.83, 5.11, 4.53], [7.16, 5.2, 10.56], [1.36, 8.27, 1.37], [0.4, 2.93, 7.13], [7.16, 10.04, 4.46], [4.18, 3.05, 1.17], [1.91, 10.08, 6.06], [3.54, 2.49, 4.83], [7.3, 2.43, 5.62]], "O": [[10.02, 3.15, 5.4], [9.34, 6.91, 7.88], [7.42, 3.48, 3.73], [5.63, 8.89, 5.4], [10.24, 8.46, 0.55], [8.77, 9.15, 3.23], [0.83, 7.23, 9.16], [4.37, 1.43, 8.43], [3.11, 4.66, 1.8], [2.88, 9.79, 7.87], [8.68, 0.86, 5.26], [1.58, 5.68, 5.56], [3.28, 3.44, 10.1], [9.53, 1.63, 2.52], [1.57, 2.12, 8.67], [5.38, 3.16, 5.34], [5.87, 8.34, 8.27], [6.19, 6.83, 0.55], [9.54, 2.18, 8.23], [1.13, 10.29, 1.89], [5.41, 10.31, 10.0], [7.15, 0.0, 8.13], [6.98, 5.83, 8.54], [5.11, 6.67, 3.36], [6.89, 2.69, 7.53], [9.04, 6.1, 10.45], [0.31, 3.77, 0.16], [5.89, 1.94, 0.88], [7.08, 0.65, 2.82], [1.7, 1.85, 3.78], [4.23, 4.36, 7.82], [7.4, 4.64, 6.08], [0.6, 7.66, 3.25], [6.09, 3.82, 9.58], [0.08, 0.55, 10.35], [3.43, 0.7, 5.73], [3.64, 4.7, 4.5], [0.03, 4.5, 2.92], [2.46, 3.3, 6.49], [0.52, 0.93, 6.48], [5.73, 4.47, 1.5], [3.7, 10.05, 2.95], [2.98, 8.6, 5.09], [8.4, 9.06, 5.88], [7.37, 9.28, 0.64], [5.99, 9.05, 3.0], [0.85, 6.19, 1.05], [0.4, 8.74, 6.59], [0.58, 4.73, 8.02], [8.83, 9.13, 9.08], [9.9, 6.66, 5.45], [8.5, 3.7, 0.57], [5.2, 5.94, 6.24], [8.26, 1.25, 0.1], [7.37, 6.53, 4.41], [8.6, 5.71, 2.21], [3.07, 7.45, 2.33], [0.48, 10.24, 4.44], [2.62, 8.97, 10.63], [4.09, 2.09, 2.96], [2.7, 6.6, 7.54], [6.2, 0.74, 5.52], [3.2, 1.11, 0.85], [3.59, 6.34, 10.36]], "Ti": [[9.79, 7.53, 9.59], [3.27, 5.28, 6.36], [2.48, 0.59, 2.51], [4.36, 8.43, 3.94], [3.29, 2.82, 8.36], [10.09, 5.04, 1.29], [6.15, 4.45, 7.71], [6.92, 9.33, 9.47]], "Y": [[1.76, 5.19, 9.97], [1.81, 5.72, 3.36], [3.69, 7.95, 8.96], [9.29, 10.52, 7.35], [7.44, 7.55, 2.28], [9.09, 5.01, 4.32], [5.06, 10.38, 7.04], [2.19, 0.21, 9.82], [6.46, 1.67, 9.44], [5.45, 10.54, 1.48], [9.35, 10.32, 1.21], [7.43, 7.13, 6.64]]}}, "density": {"method": "The volume that VASP's r²SCAN+rVV10 gave after the learned potential's quench.", "known_error": "It was 4% from the measured density (root mean square) in 45 oxide glasses and dense films.", "g_per_cm3": 6.94}, "thermal_conductivity": {"method": "Calculated by the harmonic theory of Allen and Feldman, in r²SCAN+rVV10 without spin, by our plane-wave PAW DFT code. That relaxed the cell's atoms again at its volume, to 0.003 eV/Å, and found its force constants by perturbation theory, at 500 eV and Γ. They were interpolated to 4×4×4 wavevectors, with the long-ranged forces of the Born charges. A mode's diffusivity sums its couplings to the others by the heat flux, and we gave that sum's delta function a Gaussian's standard deviation of 1.1 meV, which is four spacings of the lower half of the modes. The modes have Bose–Einstein statistics, and the structure is frozen at every temperature. Anharmonicity, the long free paths of sound waves, any electrons' heat and a film's interfaces are left out.", "known_error": "It usually reads low, and it failed its check on films. For about 55 bulk oxide glasses at room temperature, it gave a median 0.8 of the measured value, and 0.65 to 1.1 for eight in ten. About a quarter of those were measured as diffusivities, which we multiplied by our own heat capacities. For 19 oxide and nitride films the median was 0.8 too, but that range was 0.5 to 1.6, and it predicted the changes between one laboratory's films no better than assuming none. In–Zn and In–Ga–Zn oxides read 0.45 to 0.75, and no oxide of Hf or Zr could be checked. Other temperatures are nearly unchecked, and the cold values can be much lower still, as Si₃N₄'s was at 100 K.", "at_300_k_w_per_m_k": 0.87, "along_x_y_and_z_at_300_k_w_per_m_k": [0.857, 0.849, 0.904], "by_temperature_w_per_m_k": {"100 K": 0.426, "150 K": 0.593, "200 K": 0.717, "250 K": 0.807, "300 K": 0.87, "400 K": 0.949, "500 K": 0.993, "600 K": 1.02}}, "dielectric_response": {"method": "Perturbation theory in r²SCAN+rVV10 by our DFT code, on a shifted 2×2×2 mesh, with the ions' part from the harmonic modes at Γ. One soft mode can dominate that part in a cell.", "known_error": "These weren't themselves checked against measurements. In 356 oxide cells both constants were a median 2% above those of a method in VASP, whose static constant erred by about 25% against measured oxides. That one was 1.6 to 1.8 times too high for five of nine films with much La or Zr, and only 0.4 to 0.6 of the four highest measured constants, those of Nb₂O₅, SrTa₂O₆, LaLuO₃ and a bismuth borate.", "electronic_dielectric_constant": 4.45, "static_dielectric_constant": 26.4, "mean_born_charges_e": {"Hf": 5.01, "O": -2.49, "Ti": 4.57, "Y": 3.96}}, "run_times": ["r²SCAN+rVV10 relaxation, perturbation theory with a field and Allen–Feldman sums in our DFT code (99 atoms): 644 s on 16 vCPUs (AMD EPYC)."]}